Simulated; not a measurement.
{"formula": "V3MoS8", "space_group": "Cm", "property": "relaxed structure and formation energy", "method": {"name": "r²SCAN+rVV10", "program": "dft", "known_error": "On layered crystals in our tests, it missed measured formation enthalpies by 0.08 eV per atom and volumes by 1.9% on average. Its competing phases and elements may have used one too. Put on one zero, their energies agreed within 0.13 meV per atom in nine of ten, but about one magnetic run in fifty ended in another state."}, "notes": ["A learned potential took the relaxation's first steps, and DFT finished it. No distortion of lower symmetry was looked for, except any that an order of spins or orbitals brings, so the crystal may be unstable against one.", "The hull is built from a list of measured and predicted phases of these elements, in the same method. Most of those were relaxed by a learned potential and then loosely by DFT, which in a few left the potential's cell as it was.", "In our tests the cohesive energies of 22 transition metals missed by 0.4 eV per atom on average, and a compound carries its elements' errors in proportion.", "The states at the Fermi level are averaged over about 0.1 eV.", "A label such as V1 counts that element's sites, in the structure's order.", "The formation energy is relative to bcc V, bcc Mo and orthorhombic S₈.", "Our list of phases has no other structure of this formula, so none was compared.", "Without a U, r²SCAN+rVV10 can turn an insulating sulfide or selenide with moments into a metal, as r²SCAN did GaV₄S₈ in our tests, though most such metals had no gap in HSE06 either.", "r²SCAN+rVV10 can give a metal moments that are too large, or that the real one lacks, and can choose the wrong order."], "caution": "Some of these results are doubtful; see the notes after them.", "structure": {"cell": {"a": 24.151, "b": 3.174, "c": 5.515, "beta": 94.37}, "sites": [["V", "2a", 0, 0, 0], ["V", "2a", 0.2506, 0, 0.7456], ["V", "2a", 0.5001, 0, 0.5], ["Mo", "2a", 0.7506, 0, 0.2528], ["S", "2a", 0.0616, 0, 0.3535], ["S", "2a", 0.1879, 0, 0.0574], ["S", "2a", 0.3134, 0, 0.0993], ["S", "2a", 0.4388, 0, 0.8125], ["S", "2a", 0.5615, 0, 0.8537], ["S", "2a", 0.6885, 0, 0.5696], ["S", "2a", 0.8129, 0, 0.611], ["S", "2a", 0.9388, 0, 0.3129]], "relaxed_in": "r²SCAN+rVV10", "before_relaxation": {"source": "a guess, made by putting other elements into another crystal's structure, and relaxing or resizing it with learned potentials", "space_group": "Cm", "cell": {"a": 27.29, "b": 3.175, "c": 5.512, "beta": 93.85}, "sites": [["V", "2a", 0, 0, 0], ["V", "2a", 0.2493, 0, 0.7478], ["V", "2a", 0.4999, 0, 0.4999], ["Mo", "2a", 0.7494, 0, 0.2513], ["S", "2a", 0.0544, 0, 0.3515], ["S", "2a", 0.1936, 0, 0.0589], ["S", "2a", 0.3053, 0, 0.0962], ["S", "2a", 0.4455, 0, 0.8153], ["S", "2a", 0.5545, 0, 0.8511], ["S", "2a", 0.6941, 0, 0.57], ["S", "2a", 0.8047, 0, 0.6072], ["S", "2a", 0.9454, 0, 0.3148]]}}, "values": {"formation_energy_eV_per_atom": -1.02, "energy_above_hull_meV_per_atom": 26, "cohesive_energy_eV_per_atom": 4.8, "band_gap_eV": 0.0, "states_at_fermi_level_per_eV_per_atom": 0.17, "unenhanced_sommerfeld_coefficient_mJ_per_K2_per_mol_of_atoms": 0.4, "density_g_per_cm3": 3.98, "volume_Å3_per_atom": 17.56, "magnetic_order": "ferromagnetic", "kind_of_order_is_decided_in_this_method": false, "net_moment_μB_per_formula_unit": 2.57, "dimensions_of_bonding": 2, "is_polar": true, "nearest_neighbours_Å": {"V–S": 2.34, "Mo–S": 2.39}, "neighbours": {"V1 and V3": "6 S at 2.35 to 2.36 Å and 6 V at 3.17 to 3.18 Å [VS₆ trigonal prism]", "V2": "6 S (2 at 2.34, 2 at 2.35 and 2 at 2.38 Å), 4 Mo (2 at 3.15 and 2 at 3.22 Å) and 2 V at 3.17 Å [VS₆ trigonal prism]", "Mo": "6 S at 2.39 Å, 4 V (2 at 3.15 and 2 at 3.22 Å) and 2 Mo at 3.17 Å [MoS₆ trigonal prism]", "S1, S4, S5 and S8": "3 V at 2.35 to 2.36 Å", "S2 and S3": "1 V at 2.38 Å and 2 Mo at 2.39 Å", "S6 and S7": "2 V at 2.34 to 2.35 Å and 1 Mo at 2.39 Å"}, "lowest_mixture_of_other_formulas": [{"formula": "V5S8", "space_group": "C2/m", "share_of_atoms": 0.542, "formation_energy_eV_per_atom": -1.218, "structure_is_from": "the Materials Project"}, {"formula": "MoS2", "space_group": "P6_3/mmc", "share_of_atoms": 0.25, "formation_energy_eV_per_atom": -0.991, "structure_is_from": "the Materials Project"}, {"formula": "VS4", "space_group": "C2/c", "share_of_atoms": 0.208, "formation_energy_eV_per_atom": -0.661, "structure_is_from": "the Materials Project"}], "energy_above_that_mixture_meV_per_atom": 26}, "notes_on_the_results": {"notes": ["Through their 6 S, V1 and V3 each share edges with 6 V. Through its 6 S, V2 shares edges with 2 V and 4 Mo. Through its 6 S, Mo shares edges with 4 V and 2 Mo.", "The strongest bonds, judged by their lengths, form layers, and the shortest contact between those is S–S at 3.52 Å.", "The magnetic order is undecided, since the lowest states are too close to rank with confidence."]}, "run_times": {"relaxation_and_ground_state": ["The learned potential PET-OMat, first guess at the structure, which DFT may not use (12 atoms): 12 s on 4 vCPUs (AMD EPYC).", "r²SCAN+rVV10 single point (12 atoms, 49 k-points, spin-polarised): 21 s on 4 vCPUs (AMD EPYC).", "r²SCAN+rVV10 single point, 29 runs (light settings): from 8 s (12 atoms, 192 k-points) to 67 s (24 atoms, 96 k-points, spin-polarised) on 16 vCPUs (AMD EPYC), summing to 15 min.", "r²SCAN+rVV10 relaxation, 5 runs (spin-polarised): from 41 s (12 atoms, 480 k-points, 3 steps) to 81 s (12 atoms, 480 k-points, 4 steps) on 16 vCPUs (AMD EPYC), summing to 5.0 min.", "r²SCAN+rVV10 single point, 4 runs (24 atoms, 144 k-points, spin-polarised, light settings): 91 s to 2.0 min each on 16 vCPUs (AMD EPYC), summing to 6.9 min.", "r²SCAN+rVV10 single point with band energies (12 atoms, 480 k-points, bands at 314 k-points, spin-polarised): 68 s on 16 vCPUs (AMD EPYC).", "Together these used 7.6 vCPU-hours."]}}